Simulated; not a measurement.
{"formula": "HgCdTe2", "space_group": "P-4m2", "property": "orbital make-up of the electronic states", "method": {"name": "r²SCAN+rVV10, with Löwdin's projections of the states", "program": "our DFT code", "known_error": "In our tests on 61 crystals, our DFT code and VASP agreed within 0.05 eV on a centre and 1 point on a share nine times in ten, but another choice of orbitals often changes a share by 10 to 60% of itself, and typically moves a centre by 0.1 eV, or by 0.3 for an early metal's d and 0.7 for a metal's p."}, "notes": ["Our DFT code projects the states on free atoms' orbitals, made orthogonal by Löwdin's method, and our own script averages over energy, so counts and shares are approximate.", "A shell's centre is the mean energy of the middle 80% of its filled states, over all its element's atoms, and its marks are the means around their 10% and 90% points. Its count includes its share of the bonds, so a formally empty shell has one too.", "In our tests against measurement (in arXiv:1505.05245 and arXiv:2007.11150), r²SCAN put the d states of Zn and Cd 1.6 to 3.2 eV too high.", "Energies are from the valence-band top, and states are counted down to −17 eV. A shell may have gaps between its marks, so its centre is a mean and needn't be a level. Weight in a distant band can pull a mark far out, and the centre too.", "The shares of the highest filled and the lowest empty state are means over any states that are degenerate with them. Those within 0.3 eV can differ, since a flatter band nearby can outweigh that state.", "These states are calculated without spin–orbit coupling, which would split Hg 5d and Te 5p, and could mix or swap the make-up of the band edges.", "The remaining notes are on the crystal's structure and ground state.", "The ground state's two gaps alone don't show whether spin–orbit coupling has inverted the bands.", "With spin–orbit coupling a gap in r²SCAN+rVV10 is usually too narrow, unless the bands are inverted, so it needn't be nearer the real one than the gap without."], "caution": "Some of these results are doubtful; see the notes after them.", "values": {"filled_shells": {"Hg 5d": {"electrons_per_atom": 10.0, "centre_eV": -6.83, "lower_mark_eV": -7.1, "upper_mark_eV": -6.2}, "Cd 4d": {"electrons_per_atom": 10.0, "centre_eV": -8.52, "lower_mark_eV": -8.7, "upper_mark_eV": -8.4}, "Te 5s": {"electrons_per_atom": 1.9, "centre_eV": -11.1, "lower_mark_eV": -11.5, "upper_mark_eV": -7.2}, "Te 5p": {"electrons_per_atom": 5.0, "centre_eV": -2.22, "lower_mark_eV": -5.3, "upper_mark_eV": -0.8}}, "shares_within_0.3_eV_of_the_valence_band_top_percent": {"Te 5p": 90, "Hg 5d": 5, "Cd 4d": 2, "the rest": 3}, "shares_within_0.3_eV_of_the_conduction_band_bottom_percent": {"Te 5s": 23, "Te 5p": 15, "the rest": 61}, "shares_of_the_highest_filled_state_percent": {"Te 5p": 91, "Hg 5d": 5, "Cd 4d": 2, "the rest": 2}, "shares_of_the_lowest_empty_state_percent": {"Te 5s": 27, "Te 5p": 4, "the rest": 69}}, "structure": {"cell": {"a": 4.615, "c": 6.511}, "sites": [["Hg", "1a", 0, 0, 0], ["Cd", "1c", 0.5, 0.5, 0.5], ["Te", "2g", 0, 0.5, 0.2511]], "relaxed_in": "r²SCAN+rVV10", "starting_structure": "an ordered model of a disordered alloy, made by putting other elements into a structure from the Materials Project or the Crystallography Open Database and relaxing it with the learned potential PET-OMat"}, "ground_state": {"method": "r²SCAN+rVV10", "program": "our DFT code", "energy_above_hull_meV_per_atom": 5, "magnetic_order": "none"}, "notes_on_the_results": {"notes": ["At the conduction-band bottom the band is so light that few k-points lie near it, so the shares within 0.3 eV of it may be off by 10 points.", "The rest of the states lies in shells that aren't named, such as most elements' outer s, or in no orbital, as between the atoms. At the conduction-band bottom it is so large that the named shells are a poor description. Most metals' empty p shells aren't projected on, so their neighbours' counts and shares take in part of that weight.", "The remaining notes are on the crystal's structure and ground state.", "In r²SCAN+rVV10, a gap as narrow as this crystal's is often half the real one, or less."]}, "run_times": {"this_property": ["Our DFT code, r²SCAN+rVV10 single point with density of states (4 atoms, 245 k-points, 1,296-point k-mesh for the density of states): 21 s on 4 vCPUs (AMD EPYC)."]}}